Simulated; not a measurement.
{"formula": "CoMnO4", "space_group": "C2/c", "property": "band gap", "method": {"name": "HSE06, without phonons or spin–orbit coupling", "program": "dft", "known_error": "In our tests on 44 magnetic insulators of 3d metals, HSE06 missed the measured gap, mostly an edge of absorption, by 0.7 eV on average, and was usually too wide."}, "notes": ["Whether the gap is direct is judged in the zone of the magnetic cell, which is twice as large as the crystal's primitive cell and folds its bands.", "Excitations within a partly filled d shell can absorb light far below this gap.", "The remaining notes are on the crystal's structure and ground state.", "r²SCAN+U can choose the wrong magnetic order, or give one to a crystal that really has none.", "With a U, an order of the d orbitals can distort a crystal far more than it really does."], "values": {"band_gap_eV": 2.54, "gap_type": "indirect", "least_direct_gap_eV": 2.61, "sizes_of_the_largest_moments_within_atomic_spheres_μB": {"Mn": 2.65, "Co": 1.02}}, "structure": {"cell": {"a": 7.929, "b": 7.902, "c": 5.622, "beta": 133.99}, "sites": [["Co", "4a", 0, 0, 0], ["Mn", "4c", 0.25, 0.25, 0], ["O", "8f", 0.0044, 0.2358, 0.5301], ["O", "8f", 0.2183, 0.0111, 0.9699]], "relaxed_in": "r²SCAN+U (U = 2.3 eV on Co and 1.7 eV on Mn)", "starting_structure": "a calculated one from the Materials Project"}, "ground_state": {"method": "r²SCAN+U", "program": "dft", "energy_above_hull_meV_per_atom": 152, "band_gap_eV": 1.61, "magnetic_order": "antiferromagnetic"}, "notes_on_the_results": {"notes": ["The remaining notes are on the crystal's structure and ground state.", "The crystal's relaxation began in space group Imma with 12 atoms in the primitive cell, and didn't keep that symmetry.", "Another structure of this formula, one from the Materials Project in space group Cmmm, lies 48 meV per atom below the crystal."]}, "run_times": {"this_property": ["HSE06 single point with band energies (24 atoms, 30 k-points, bands at 6 k-points, spin-polarised): 98 s on 16 vCPUs (AMD EPYC)."]}}